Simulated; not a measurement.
{"formula": "Li8TaNb7O24", "space_group": "R3", "property": "point defect", "of": {"defect": "Li vacancy", "site": ["Li", "3a", 0, 0, 0]}, "method": {"name": "HSE06 supercell at one k-point, with the atoms relaxed from where r²SCAN left them after a search in PBEsol, and corrected for its size, with r²SCAN's changes of energy in a larger supercell of 160 atoms", "program": "VASP 6.6.1, with our DFT code for the band gap and the permittivities, and pydefect 0.10.1 for the correction", "known_error": "This sort of defect wasn't checked systematically, but donors' levels deeper than 0.1 eV were 0.3 eV from measured ones on average, and anion vacancies' 0.5 eV; those tests had no larger supercell and no relaxation in the hybrid."}, "notes": ["But for a few atoms, the crystal's cell is nearly 4 copies of a smaller one. The smaller cell's bands and phonon branches are folded into this one's zone, so a gap may be direct, or a state or mode lie at Γ, only by that folding.", "Only the nearest neighbours are listed, so longer bonds may be left out. An element's sites are numbered in the order in which the structure lists them.", "In such a compound of Nb and Ta, HSE06's gap may be too wide as well as too narrow, and the levels' depths err with it.", "The remaining notes are on the crystal's structure and ground state.", "In a wide-gap oxide of Ti, V, Nb, Ta, Mo or W, the gap in r²SCAN is typically 0 to 15% below the measured edge of absorption, by our tests."], "caution": "Some of these results are doubtful; see the notes after them.", "structure": {"cell": {"a": 10.274, "c": 13.874}, "sites": [["Li", "3a", 0, 0, 0], ["Li", "3a", 0, 0, 0.4978], ["Li", "9b", 0.0001, 0.4999, 0.4984], ["Li", "9b", 0.1666, 0.8326, 0.3323], ["Ta", "3a", 0, 0, 0.7836], ["Nb", "3a", 0, 0, 0.2802], ["Nb", "9b", 0.0021, 0.5017, 0.281], ["Nb", "9b", 0.1666, 0.8334, 0.1135], ["O", "9b", 0.0222, 0.1717, 0.2171], ["O", "9b", 0.022, 0.3508, 0.7168], ["O", "9b", 0.0225, 0.6721, 0.2174], ["O", "9b", 0.0237, 0.8515, 0.7173], ["O", "9b", 0.1494, 0.4777, 0.217], ["O", "9b", 0.1497, 0.6719, 0.7173], ["O", "9b", 0.1616, 0.0185, 0.8834], ["O", "9b", 0.1615, 0.1445, 0.3839]], "relaxed_in": "r²SCAN", "starting_structure": "an ordered model of a disordered alloy, made by putting other elements into a structure from the Materials Project or the Crystallography Open Database and relaxing it with the learned potential PET-OMat"}, "values": {"host_band_gap_eV": 5.13, "stable_charges": null, "transition_levels": [{"charges": "+3/+2", "above_valence_band_eV": 0.8, "below_conduction_band_eV": 4.32}, {"charges": "+2/-1", "above_valence_band_eV": null, "below_conduction_band_eV": null}]}, "ground_state": {"method": "r²SCAN", "program": "our DFT code", "energy_above_hull_meV_per_atom": 0, "magnetic_order": "none"}, "notes_on_the_results": {"notes": ["Charges from +3 to −1 were calculated, in a supercell of 80 atoms whose images lie 10.3 Å apart. There, at one mean-value k-point, away from Γ, VASP relaxed 42 defect structures with PBEsol, and then, with r²SCAN, the best at each charge that the defect held. A relaxation stops, often at its first step in the second functional, once it is predicted to gain under 4 meV more in the first or 8 meV in the second, and that gain is counted. One that runs out of steps may have up to 50 meV left. The size correction (after Kumagai and Oba) uses a static permittivity of 25 to 40 by axis. Each of three sites of Li had its own search through the charges. The numbers here are for the site Li1, on which the defect costs least in r²SCAN, to within 0.1 eV, in mid-gap. Of the four sites that Li has, only three were calculated.", "VASP then relaxed the perfect cell and five of the defect's structures in HSE06, on the same lattice. The perfect cell's atoms moved by up to 0.03 Å, which gained 0.15 eV, and the defect's structures were given the same moves beforehand. The valence-band top is the perfect cell's highest level, moved by r²SCAN's step from its k-point to the true top. The gap of 5.13 eV is HSE06's by our DFT code on r²SCAN's structure, plus the 0.09 eV by which relaxing widened it at the cell's k-point. These values leave out spin–orbit coupling, which narrows the ground state's gap by 0.05 eV.", "The study in r²SCAN has these doubts. The closed shell at a charge of +1 came out unstable beside a stable open one, from whose structure it wasn't started. So a lower form or spin of it may have been missed, and its energy and levels aren't settled. The hybrid started only from its structures, so a level beside a charge of +1 isn't settled here either.", "With r²SCAN, VASP also relaxed the states that are stable or nearly so in a larger supercell, of 160 atoms whose images lie 12.7 Å apart, and corrected them likewise. That changed their energies by +0.09 eV at +2, +0.03 eV at +1, +0.03 eV at 0 and 0.00 eV at −1. HSE06 wasn't run in that cell, and its energies at those charges are given the same changes.", "As the Fermi level rises through the gap, the defect's charge seems to go from +3 to +2, then −1. (+3/+2) lies 0.80 eV above the valence-band top and 4.32 eV below the conduction-band bottom. (+2/−1) isn't settled, and came out 1.07 eV above the valence-band top and 4.06 eV below the conduction-band bottom. It takes more than one electron at once (negative U), and there the charge +1 lies 0.12 eV higher and 0 lies 0.22 eV higher.", "Counting from the valence-band top, the study from r²SCAN's energies, in HSE06's gap of 5.04 eV on r²SCAN's structure, has (+2/−1) at 0.95 eV. Not all of that study's levels are settled.", "At a charge of −1, its 6 nearest O (at first 2.05 to 2.27 Å away) move about 0.1 Å outwards. At a charge of +2, with one unpaired electron and 92% of the atoms' spin on two O, its 6 nearest O (at first 2.05 to 2.27 Å away) move by up to 0.2 Å outwards and 0.4 Å inwards. At a charge of +3, one O atom nearby moves 1.5 Å, and then has 2 O at 1.44 Å.", "At a charge of +1 it can rearrange, but the best such structure that was found misses being stable by 0.12 eV where it comes nearest: its 6 nearest O (at first 2.05 to 2.27 Å away) move by up to 0.3 Å outwards and 0.6 Å inwards.", "The defect's own relaxation in HSE06 gained 1.53 eV at +3, 0.05 eV at +2, 0.03 eV at +1, 0.03 eV at 0 and 0.01 eV at −1.", "The following capture's numbers are only for information, and aren't settled, since one of its two states isn't counted as stable. At a charge of 0 the defect can capture an electron from the conduction-band bottom, which frees 4.28 eV. The atoms then move, by 3.4 amu^½ Å in mass-weighted distance, and give 1.65 eV to phonons, so the emission peaks at 2.63 eV. Of that relaxation, 0.35 eV is the correction for the cell's size, mostly for the ions' polarisation beyond it. The motion and its forces are only those within the cell. By the forces that set off that motion, the phonons' mean energy is 51 meV, and so the Huang–Rhys factor is 33. That makes the band 0.68 eV wide at half its height in the cold, and 0.79 eV at 300 K. The two states' parabolas cross 1.0 eV up, which is the classical barrier to capture without light. Any error in HSE06's gap passes into these energies. This capture is at the level (0/−1), 0.85 eV above the valence-band top and 4.28 eV below the conduction-band bottom. That isn't among the levels above, since the state at a charge of 0 misses being stable by 0.22 eV where it comes nearest. In that state, with one unpaired electron and 78% of the atoms' spin on one O, its 6 nearest O (at first 2.05 to 2.27 Å away) move about 0.1 Å outwards.", "The levels on the other sites are only for information, and are from r²SCAN's energies in the first supercell, counted from HSE06's valence-band top. On Li2 it costs as much in mid-gap, and has (+2/−1) at 1.04 eV. On Li4 it costs 0.01 eV more in mid-gap, and has (+3/−1) at 1.14 eV."]}, "run_times": {"this_property": ["Our DFT code, HSE06 single point with band energies (40 atoms, 3×3×3 k-mesh, bands at 6 k-points): 4.4 min on 16 vCPUs (AMD EPYC).", "Our DFT code, r²SCAN single point with band energies (40 atoms, 54 k-points, bands at 4 k-points): 17 s on 16 vCPUs (AMD EPYC).", "Our DFT code, r²SCAN DFPT Γ-point phonons, permittivity and Born charges with their ground state (40 atoms, 3×3×3 k-mesh, further k-points of its own for the field's response): 2.0 min on 16 vCPUs (AMD EPYC).", "pydefect, finite-size charge corrections, 79 runs: 2 to 3 s each on 4 vCPUs, summing to 3.2 min.", "Its runs, timed or not, include those on the perfect crystal, and the semilocal search for the defect's structures."]}}